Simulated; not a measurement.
{"formula": "Ga2AlTe3", "space_group": "C2/m", "property": "Bader charges", "method": {"name": "r²SCAN+rVV10, with Bader's analysis of the density", "program": "our DFT code", "known_error": "In our tests on over 100 crystals, our DFT code's and VASP's mean charges of an element differed by 0.01 e in the median, and by about 0.3 e at most, in perchlorates, where our DFT code's match a calculation with all the electrons."}, "notes": ["Sites are numbered by element in the order of the structure's list, and are given only where an element's atoms differ by 0.05 e or more.", "A Bader charge is not an oxidation state: in a salt it's usually smaller, and in an alloy it also counts how the atoms share the space.", "Our own script averages the atoms' charges, and gives any maximum of the density on a bond between two like atoms of a non-metal or metalloid to those atoms.", "The values leave out spin–orbit coupling.", "The remaining notes are on the crystal's structure and ground state.", "The gap in r²SCAN+rVV10 is typically 20 to 30% too narrow, by our tests."], "structure": {"cell": {"a": 17.776, "b": 4.091, "c": 10.638, "beta": 106.62}, "sites": [["Ga", "4i", 0.0625, 0, 0.0847], ["Ga", "4i", 0.3576, 0, 0.5861], ["Al", "4i", 0.2568, 0, 0.7044], ["Te", "4i", 0.0433, 0, 0.3246], ["Te", "4i", 0.342, 0, 0.3282], ["Te", "4i", 0.3471, 0, 0.9498]], "relaxed_in": "r²SCAN+rVV10", "starting_structure": "a calculated one, made by putting other elements into a structure from the Materials Project or the Crystallography Open Database and relaxing it with the learned potential PET-OMat"}, "values": {"mean_charges_e": {"Ga": 0.26, "Al": 1.87, "Te": -0.79}, "charges_of_unlike_sites_e": {"Ga1": 0.49, "Ga2": 0.03, "Te1": -0.52, "Te2": -1.07, "Te3": -0.8}, "mean_basin_volumes_Å3": {"Ga": 21.2, "Al": 9.3, "Te": 44.5}}, "ground_state": {"method": "r²SCAN+rVV10", "program": "our DFT code", "energy_above_hull_meV_per_atom": 0, "magnetic_order": "none"}, "run_times": {"this_property": ["Our DFT code, r²SCAN+rVV10 single point with Bader charges (12 atoms, 120 k-points): 26 s on 16 vCPUs (Intel Xeon)."]}}